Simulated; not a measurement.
{"formula": "Ba3MgTaNbO9", "space_group": "P3m1", "property": "band gap under pressure", "method": {"name": "r²SCAN, from cells of slightly less and more volume with the shape and atoms relaxed, at 0 K", "program": "dft", "known_error": "In our tests of r²SCAN on nine mostly stiff crystals without moments, the gap's dE/d ln V was on average 1.0 eV from the measured one and its dE/dP 7 meV per GPa, though a soft crystal's error per GPa can be many times that."}, "notes": ["The slopes leave out spin–orbit coupling, which can change them.", "The remaining notes are on the crystal's structure and ground state.", "In a wide-gap oxide of Ti, V, Nb, Ta, Mo or W, the gap in r²SCAN is typically 0 to 15% below the measured edge of absorption, by our tests."], "caution": "Some of these results are doubtful; see the notes after them.", "structure": {"cell": {"a": 5.783, "c": 7.101}, "sites": [["Ba", "1a", 0, 0, 0], ["Ba", "1b", "1/3", "2/3", 0.3362], ["Ba", "1c", "2/3", "1/3", 0.667], ["Mg", "1a", 0, 0, 0.5028], ["Ta", "1b", "1/3", "2/3", 0.8237], ["Nb", "1c", "2/3", "1/3", 0.1797], ["O", "3d", 0.1718, 0.8282, 0.6748], ["O", "3d", 0.4993, 0.5007, 0.9996], ["O", "3d", 0.8282, 0.1718, 0.3249]], "relaxed_in": "r²SCAN", "starting_structure": "a calculated one from the Materials Project"}, "values": {"gap_slope_with_pressure_meV_per_GPa": 8.5, "gap_slope_with_log_volume_eV": -1.22, "least_direct_gap_slope_with_log_volume_eV": null, "hydrostatic_bulk_modulus_GPa": 144}, "ground_state": {"method": "r²SCAN", "program": "dft", "energy_above_hull_meV_per_atom": 0, "band_gap_eV": 3.53, "band_gap_with_spin_orbit_eV": 3.49, "magnetic_order": "none"}, "notes_on_the_results": {"notes": ["With 2% less and more volume (steps of 0.02 in ln V), and the shape and atoms relaxed, the pressure changes by +3.01 and −2.73 GPa, which is a bulk modulus of 144 GPa. Each 1% of volume changes a by 0.34% and c by 0.33%.", "The r²SCAN gap changes by +24 meV when squeezed and by −25 meV when stretched, so dE/d ln V is −1.22 eV and dE/dP is 8.5 meV per GPa.", "The least direct gap changes by +15 meV when squeezed and by −39 meV when stretched. Those make no single slope. The squeezed side alone gives a dE/d ln V of −0.77 eV and the stretched side −1.95, and neither counts as a result."]}, "run_times": {"this_property": ["r²SCAN relaxation in a fixed cell, 5 runs (15 atoms, 243 k-points): from 15 s (2 steps) to 27 s (7 steps) on 16 vCPUs (AMD EPYC), summing to 1.7 min.", "r²SCAN single point with band energies, 3 runs (15 atoms, 4×4×4 k-mesh, bands at 37 k-points): 17 to 26 s each on 4 vCPUs (AMD EPYC), summing to 65 s.", "Together these used 32 vCPU-minutes."]}}